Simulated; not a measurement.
{"title": "The residual resistivity of NiSi (MnP type) with Zr on sites of Si, 3.1 for each 100 of all its sites, which is 6% of its Si sites", "composition, at.%": {"Ni": 50.0, "Si": 46.9, "Zr": 3.1}, "the perfect crystal": "NiSi (MnP type), Pnma (62)", "series": ["The residual resistivity of NiSi (MnP type) with Zr on sites of Si", "The residual resistivity of NiSi (MnP type) with defects, about 3 for each 100 of all the crystal's sites", "The residual resistivity of silicides with Zr on sites of Si, about 3 for each 100 of all the crystal's sites"], "method": "The Kubo–Greenwood formula, summed by our own script on the levels and velocities of plane-wave PAW DFT in VASP 6.6.1, in r²SCAN, PBEsol and LDA, all on structures that PBEsol relaxed at 400 eV on 2×2×2 k-points. Each method has one self-consistent run on each cell, on 8 other inequivalent k-points, at 400 eV, with a Gaussian smearing of 0.1 eV and the PBE PAW datasets Si, Ni and Zr_sv. These cells have no spin, since PBEsol, begun with parallel moments, had kept none over 0.15 μB by the end of its relaxation, though its iterations can lose weak ones. A periodic cell conducts perfectly by itself, so each one's conductivity, as a mean over directions, was summed with an added scattering rate η of 0.1 to 0.5 eV (a Lorentzian's half width), and fitted to 1/(ρ + aη) + cη. The result is the cells' mean ρ, and the extrapolation is our own. The atoms are at rest, so it leaves out phonons, as well as grain boundaries, surfaces, spin–orbit coupling and localisation beyond the cell.", "structures found by": "Three supercells of different shapes each had 96 Ni and 96 Si sites. In each, 6 random Si atoms were replaced by Zr. Each cell was shaken and relaxed on the learned potential PET-MAD, and PBEsol then relaxed its atoms and its cell. The disorder is frozen in, and wasn't annealed. We didn't calculate whether the crystal would hold so much, or would hold it in this form, so a real film may instead have other defects, clusters or a second phase.", "our tests": "We compared about 680 of our results with about 3 defects for each 100 sites, in PBEsol, with the dilute limit by another method and program, which they needn't match exactly. In hosts with ample carriers, about 530 defects with no spin gave a median of 0.99 times that limit, with four fifths between 0.78 and 1.22 times, and all between 0.3 and 2.5. Another 70 weak scatterers, whose limit is under 5 µΩ·cm, gave 0.8 to 2.3 times, and 34 that were run with spin 0.2 to 1.9. In semimetals and other hosts with few carriers, 46 gave 0.1 to 3.3 times. That leaves out the cases that we call unresolved and ten whose guests lay in another place, and no larger amount was compared. The functionals share these errors, so their spread is no bound on them.", "lab check": "This method narrowly passed its lab check on crystals. r²SCAN (or PBEsol, for three with moments) was off by a factor of 1.32 on average, where our limit for passing is 1.35, against the measured residual resistivities of 21 crystals with 2 to 26% of vacancies or solutes. It gave 0.6 to 1.3 times the measured value, but 3.5 times for one nitride whose perfect crystal is unstable. It put in the right order all ten pairs that differ only in amount, and whose measured values differ by over 20%. None had interstitials or exchanged atoms, and none was of NiAl, TiN, Ru, Mo, Rh or Ir.", "doubts": ["Some of these results are doubtful; see the notes after them."], "results": {"r²SCAN": {"the residual resistivity, in µΩ·cm": 78.1, "the same from each cell alone, µΩ·cm": [79.4, 94.7, 60.2], "the same from η of 0.2 to 0.6 eV, µΩ·cm": 83.8, "the same for the perfect crystal, which should give zero, µΩ·cm": 0.9, "states at the Fermi level, per eV and atom": 0.28, "the perfect crystal's states there": 0.26}, "PBEsol": {"the residual resistivity, in µΩ·cm": 76.9, "the same from each cell alone, µΩ·cm": [77.3, 92.6, 60.8], "the same from η of 0.2 to 0.6 eV, µΩ·cm": 82.7, "the same for the perfect crystal, which should give zero, µΩ·cm": 1.0, "states at the Fermi level, per eV and atom": 0.3, "the perfect crystal's states there": 0.27}, "LDA": {"the residual resistivity, in µΩ·cm": 76.9, "the same from each cell alone, µΩ·cm": [77.3, 92.0, 61.3], "the same from η of 0.2 to 0.6 eV, µΩ·cm": 82.7, "the same for the perfect crystal, which should give zero, µΩ·cm": 0.9, "states at the Fermi level, per eV and atom": 0.3, "the perfect crystal's states there": 0.27}}, "the methods' range, as % of their mean": 2, "the resistivity over the number of defects for each 100 of all the sites, µΩ·cm": {"r²SCAN": 25, "PBEsol": 25, "LDA": 25}, "each element's rough share of the states at the Fermi level within the atoms' spheres, in r²SCAN, %": {"Ni": 78, "Si": 16, "Zr": 6}, "the relaxed cells, in PBEsol": {"density, g/cm³": 6.24, "the perfect crystal's density, g/cm³": 6.09, "swelling over the perfect crystal with as many sites, % by volume (unsure by 0.5 points or more)": 2.1, "the largest principal strain of any cell against the perfect crystal, at equal volumes, % (unsure by up to 2 points)": 2.0, "rms move of the atoms from their sites, Å": 0.2, "shortest and typical distance from an atom of the first element to the nearest of the second, Å": {"Zr–Zr": [2.96, 4.38], "Zr–Si": [2.65, 2.76], "Zr–Ni": [2.44, 2.48], "Si–Si": [2.44, 2.64], "Si–Ni": [2.19, 2.27], "Ni–Ni": [2.39, 2.6]}}, "the first cell": {"vectors, Å": [[-0.036, 6.781, -11.006], [-10.35, -6.775, -5.532], [-10.32, 6.781, 5.47]], "atoms, Å": [["Si", -14.59, 0.86, -5.03], ["Si", -13.93, 2.56, -2.27], ["Si", -11.25, 2.57, -0.67], ["Si", -12.11, 0.92, -3.3], ["Si", -14.63, 1.0, 0.53], ["Si", -13.9, 9.3, -7.93], ["Si", -11.28, 9.24, -6.07], ["Si", -12.0, 7.61, -8.78], ["Si", -14.69, 4.24, -10.46], ["Si", -13.9, 5.97, -7.79], ["Si", -11.42, 5.97, -6.01], ["Si", -12.14, 4.27, -8.83], ["Si", -14.68, 4.26, -5.11], ["Si", -13.95, 5.95, -2.29], ["Si", -11.31, 5.96, -0.45], ["Si", -12.1, 4.26, -3.32], ["Si", -3.49, -0.81, -2.25], ["Si", -11.21, 12.67, -5.99], ["Si", -11.98, 4.25, 2.14], ["Si", -14.66, 7.66, -5.08], ["Si", -3.49, 2.54, -7.83], ["Si", -11.21, 9.24, -0.48], ["Si", -12.05, 7.57, -3.26], ["Si", -9.48, -2.37, -5.12], ["Si", -8.7, -0.71, -2.29], ["Si", -5.96, 5.83, -11.31], ["Si", -6.81, -2.41, -3.15], ["Si", -9.38, 0.96, -10.42], ["Si", -6.09, 2.55, -5.97], ["Si", -6.87, 0.88, -8.85], ["Si", -9.38, 0.89, -5.08], ["Si", -6.07, 2.59, -0.37], ["Si", -6.87, 0.87, -3.16], ["Si", -9.4, 0.79, 0.35], ["Si", -8.73, 9.26, -7.91], ["Si", -6.08, 9.2, -6.03], ["Si", -9.58, 4.15, -10.58], ["Si", -8.72, 5.8, -7.82], ["Si", -5.93, 6.09, -6.02], ["Si", -6.71, 4.38, -8.66], ["Si", -9.37, 4.28, -5.11], ["Si", -8.71, 5.91, -2.41], ["Si", -5.94, 5.95, -0.43], ["Si", -6.83, 4.31, -3.3], ["Si", -9.47, 4.36, 0.33], ["Si", -8.58, 5.89, 3.19], ["Si", -16.69, 5.91, -11.41], ["Si", -6.8, 4.1, 2.25], ["Si", -9.49, 7.49, -5.17], ["Si", -8.64, 9.11, -2.24], ["Si", -16.47, 2.5, -6.07], ["Si", -6.74, 7.58, -3.14], ["Si", -9.39, 7.59, 0.48], ["Si", -18.98, 2.64, -2.32], ["Si", -16.48, 2.55, -0.52], ["Si", -17.15, 0.86, -3.24], ["Si", -9.48, 10.65, -5.12], ["Si", -19.13, 5.9, -7.4], ["Si", -16.58, 5.91, -6.22], ["Si", -4.26, 0.91, -5.1], ["Si", -3.49, 2.51, -2.25], ["Si", -11.27, -4.17, -6.05], ["Si", -1.6, 0.88, -3.14], ["Si", -4.12, 0.85, 0.65], ["Si", -13.76, 2.58, -13.25], ["Si", -11.3, 2.6, -11.54], ["Si", -11.91, 0.87, -14.28], ["Si", -4.14, 4.18, -10.57], ["Si", -3.32, 5.89, -7.69], ["Si", -11.21, -0.88, -11.57], ["Si", -1.57, 4.14, -8.74], ["Si", -4.19, 4.17, -4.99], ["Si", -13.83, -0.87, -7.82], ["Si", -11.33, -0.83, -6.0], ["Si", -12.01, -2.57, -8.79], ["Si", -14.52, -2.52, -5.08], ["Si", -13.87, -0.85, -2.27], ["Si", -11.39, 5.94, -11.47], ["Si", -12.02, -2.45, -3.22], ["Si", -14.5, 0.82, -10.59], ["Si", -13.88, 2.55, -7.83], ["Si", -11.31, 2.57, -6.14], ["Si", -12.07, 0.83, -8.8], ["Si", -9.53, -5.64, -5.08], ["Si", -8.69, 2.71, -13.27], ["Si", -6.12, 2.62, -11.54], ["Si", -9.42, -2.59, -10.52], ["Si", -8.71, -0.79, -7.91], ["Si", -5.98, -0.83, -5.98], ["Si", -17.17, 4.25, -3.34], ["Ni", -15.5, 0.76, -1.7], ["Ni", -13.02, 2.58, -4.56], ["Ni", -10.47, 2.59, -3.88], ["Ni", -12.98, 0.86, -1.07], ["Ni", -15.54, 7.61, -7.25], ["Ni", -12.78, 2.45, 0.93], ["Ni", -10.38, 2.54, 1.6], ["Ni", -12.95, 7.68, -6.59], ["Ni", -15.52, 4.21, -7.33], ["Ni", -13.06, 5.99, -10.0], ["Ni", -10.48, 5.92, -9.34], ["Ni", -12.98, 4.26, -6.59], ["Ni", -15.48, 4.22, -1.75], ["Ni", -13.09, 5.95, -4.53], ["Ni", -10.46, 5.89, -3.87], ["Ni", -12.89, 4.29, -1.09], ["Ni", -5.06, 4.27, -12.79], ["Ni", -12.94, 6.11, 1.03], ["Ni", -10.35, 5.94, 1.74], ["Ni", -12.81, 10.97, -6.62], ["Ni", -5.15, 0.93, -7.29], ["Ni", -12.95, 9.26, -4.53], ["Ni", -10.38, 9.14, -3.79], ["Ni", -12.87, 7.64, -1.08], ["Ni", -10.34, 4.35, -12.76], ["Ni", -7.78, -0.88, -4.47], ["Ni", -5.25, -0.56, -3.71], ["Ni", -7.74, 4.37, -12.05], ["Ni", -10.4, 0.75, -7.3], ["Ni", -7.78, 2.75, -9.95], ["Ni", -5.23, 2.6, -9.31], ["Ni", -7.62, 0.62, -6.53], ["Ni", -10.49, 0.74, -1.79], ["Ni", -7.83, 2.57, -4.52], ["Ni", -5.24, 2.5, -3.76], ["Ni", -7.44, 0.62, -0.84], ["Ni", -10.31, 7.54, -7.31], ["Ni", -8.01, 2.71, 0.79], ["Ni", -5.0, 2.68, 1.78], ["Ni", -7.73, 7.54, -6.68], ["Ni", -10.51, 4.39, -7.3], ["Ni", -8.01, 5.62, -10.02], ["Ni", -4.93, 5.78, -9.21], ["Ni", -7.43, 4.48, -6.36], ["Ni", -10.43, 4.41, -1.83], ["Ni", -7.74, 6.11, -4.52], ["Ni", -5.16, 5.91, -3.8], ["Ni", -7.59, 4.57, -1.02], ["Ni", -10.3, 10.99, -7.28], ["Ni", -7.73, 5.91, 1.1], ["Ni", -15.56, -0.88, -3.79], ["Ni", -7.67, 10.77, -6.57], ["Ni", -10.31, 7.54, -1.75], ["Ni", -7.83, 8.92, -4.56], ["Ni", -15.55, 2.43, -9.35], ["Ni", -7.68, 7.41, -0.99], ["Ni", -10.22, 7.62, 3.79], ["Ni", -18.13, 2.47, -4.52], ["Ni", -15.57, 2.55, -3.84], ["Ni", -18.01, 1.02, -1.07], ["Ni", -10.21, 10.87, -1.75], ["Ni", -19.1, 5.9, -11.1], ["Ni", -15.52, 6.01, -9.31], ["Ni", -18.06, 4.07, -6.54], ["Ni", -5.05, 0.89, -1.59], ["Ni", -2.6, 2.48, -4.45], ["Ni", -10.37, -4.25, -9.28], ["Ni", -2.49, 0.83, -0.95], ["Ni", -4.93, 7.65, -7.29], ["Ni", -12.88, -4.19, -4.46], ["Ni", -10.4, -4.06, -3.77], ["Ni", -12.76, 0.85, -12.06], ["Ni", -5.0, 4.23, -7.17], ["Ni", -2.5, 5.88, -9.92], ["Ni", -10.34, -0.87, -14.73], ["Ni", -2.46, 4.14, -6.51], ["Ni", -5.09, 4.19, -1.73], ["Ni", -12.94, -0.89, -10.04], ["Ni", -10.42, -0.85, -9.37], ["Ni", -12.87, -2.53, -6.58], ["Ni", -15.52, 4.28, -12.69], ["Ni", -13.01, -0.81, -4.5], ["Ni", -10.42, -0.74, -3.82], ["Ni", -12.97, 4.28, -12.01], ["Ni", -15.4, 0.84, -7.24], ["Ni", -13.02, 2.54, -10.03], ["Ni", -10.54, 2.55, -9.27], ["Ni", -12.92, 0.85, -6.58], ["Ni", -10.23, 0.93, -12.72], ["Ni", -7.9, -3.88, -4.52], ["Ni", -15.95, 9.17, -9.09], ["Ni", -7.75, 1.02, -11.97], ["Ni", -10.31, -2.48, -7.29], ["Ni", -7.85, -0.87, -10.08], ["Ni", -15.61, 5.96, -3.87], ["Ni", -7.71, -2.37, -6.62], ["Zr", -14.61, 4.14, 0.79], ["Zr", -8.66, 2.66, -7.47], ["Zr", -8.68, 2.53, -1.95], ["Zr", -6.79, 7.57, -9.14], ["Zr", -17.58, 4.38, -9.14], ["Zr", -17.73, 7.34, -9.14]]}, "notes_on_the_results": {"doubts": ["In the relaxation up to 5 of a cell's atoms on sites moved by over 0.6 Å, so many of its defects may have changed their form, and the name says only how they began."]}, "run_times": ["relaxations with the learned potential PET-MAD, and not DFT, 4 runs (192 atoms): 35 to 1,370 s each on 4 vCPUs (AMD EPYC).", "PBEsol test for moments, in VASP, 4 runs (192 atoms): 892 to 1,733 s each on 32 vCPUs (AMD EPYC, Intel Xeon).", "PBEsol relaxation, in VASP, 5 runs (192 atoms): 618 to 4,146 s each on 32 vCPUs (AMD EPYC, Intel Xeon).", "r²SCAN single point with optical matrix elements, in VASP, 6 runs (192 atoms): 1,381 to 2,429 s each on 32 vCPUs (AMD EPYC, Intel Xeon).", "PBEsol single point with optical matrix elements, in VASP, 6 runs (192 atoms): 1,241 to 3,473 s each on 32 vCPUs (AMD EPYC, Intel Xeon).", "LDA single point with optical matrix elements, in VASP, 6 runs (192 atoms): 884 to 2,625 s each on 32 vCPUs (AMD EPYC, Intel Xeon)."]}